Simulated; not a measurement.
{"formula": "ScMgZrTi", "space_group": "P4mm", "property": "altermagnetism and spin splitting", "method": {"name": "r²SCAN", "program": "dft", "known_error": "Its classing of a given order agreed with a second analysis for all 137 antiferromagnets in our tests, so it is as sure as the calculated order and structure."}, "caution": "The crystal's structure or ground state is in some doubt; see the notes after the results.", "values": {"is_altermagnet": false, "largest_spin_moment_within_a_sphere_μB": 0.37}, "structure": {"cell": {"a": 3.067, "c": 9.315}, "sites": [["Sc", "1a", 0, 0, 0], ["Mg", "1b", 0.5, 0.5, 0.2712], ["Zr", "1a", 0, 0, 0.542], ["Ti", "1b", 0.5, 0.5, 0.7638]], "relaxed_in": "r²SCAN", "starting_structure": "a calculated one from the Alexandria database"}, "ground_state": {"method": "r²SCAN", "program": "dft", "energy_above_hull_meV_per_atom": 66, "magnetic_order": "antiferromagnetic", "kind_of_order_is_decided_in_this_method": false}, "notes_on_the_results": {"notes": ["In the calculated order, spins are parallel out to 6.87 Å, and opposed in all of the Sc–Ti pairs at 7.44 Å and in none at 8.12 Å. The real crystal's pattern can be another.", "It isn't an altermagnet, since a translation takes one spin's atoms to the other's, which makes the two spins' bands the same at every k-point. None of the orders that were searched is one.", "The remaining notes are on the crystal's structure and ground state.", "The magnetic order is undecided, since the lowest states are too close to rank with confidence. DFT often gives a metal weak moments that the real one lacks, so this one's may not be real."]}}